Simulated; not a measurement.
{"material": "IrGe on InGaP₂(110)", "family": "semiconductors under one contact", "design": {"semiconductor": "InGaP2", "face": "(110)", "contact": "IrGe"}, "name": "IrGe on InGaP₂(110)", "semiconductor": "InGaP2", "semiconductor_face": "(110)", "contact": "IrGe", "contact_structure": "MnP type", "contact_space_group": "Pnma", "spin": "none, so any magnetic order is left out", "terminating_element": null, "segregated_element": null, "method": "Periodic cells of alternating semiconductor and contact, each with two interfaces and its own orientation of the contact, which takes the strain. The learned potential PET-MAD chose each cell's endings and arrangement. Our DFT code then relaxed all but the semiconductor's middle in r²SCAN (PAW, 480 eV). A barrier joins r²SCAN's Fermi level to the bulk's HSE06 band edges through the electrostatic potential in that middle, with spin–orbit coupling in the valence edge. It and the interface energy are means of the cell's two interfaces. The interface energy is against the bulk semiconductor and the strained contact, whose strain energy is the learned potential's, at the chemical potentials given, which are in the middle of any range that is left free, and against the pure element for any added atoms. That with no reservoir has each cell at the potentials that favour it least, of those that the two crystals allow with the difference between the two mixed elements held as given. A relaxation has settled once its forces are under 0.12 eV/Å and the next step promises under 0.03 eV, or once they are under 0.35 eV/Å and two steps have gained under 0.03 eV.", "check_against_measurements": {"summary": "The calculated electron barriers were compared with 84 published values, for cleanly laid metals and a few silicides on 16 semiconductors, and their difference between two semiconductors under one contact was 0.42 eV off (root mean square), or 0.38 eV without two partly finished cases. Diamond, SiC, GaN and ZnO were then set aside, as their barriers had been 0.6 to 1.2 eV off in separate checks of changing the contact, and on the other eleven it was 0.30 eV off, against 0.58 eV for predicting none, with barriers that were 0.16 eV too low on average, and nearly 0.4 eV on ZnS, ZnTe and CdTe. The difference between two contacts on one III–V crystal was worse than predicting none, and so was that between two nitrides or other such compounds on Si or Ge. On Ge, counting a later comparison, six of the seven contacts that were calculated under 0.35 eV measure 0.49 to 0.60. The ordered alloys, InAs, GaSb, AlSb, AlP, BP, BAs, BeTe, CdSe, the polar faces of CdS, compound contacts on any of these but Si and Ge, hole barriers, interface energies and the effect of changing the face are unchecked.", "properties": {"electron barrier": {"bar": "missed, with an error in a change of 0.42 eV, against a bar of 0.40 and 1.50 for predicting no change, once two partly finished cases are counted", "least_change_taken_as_resolved": "0.45 eV"}}, "failed": {"a barrier's change between two contacts on one III–V crystal": "an error in a change of 0.22 eV, against a bar of 0.40 and 0.17 for predicting no change", "a barrier's change between two nitrides or other such compounds on Si or Ge": "an error in a change of 0.36 eV, against a bar of 0.40 and 0.26 for predicting no change"}}, "notes": ["every interface is clean and at 0 K; the search lets the outer 3 to 4 Å of each crystal mix, which for a reactive metal can take up most or all of the contact, as that may be only 11 Å thick", "the search is short and can miss the lowest arrangement, and the barriers have no image lowering or band bending", "the k-mesh is shifted to leave out the zone's centre, so states at a band's very edge aren't sampled; a negative barrier means that the Fermi level lies in the band, and its size is rough", "VASP supplied the band edges' small steps from the k-mesh to the true extrema, and the spin–orbit shift", "the two mixed elements' chemical potentials differ as the energies of formation of InP and GaP do, or as nearly as the contact allows", "InGaP₂ is an ordered crystal, which stands for the alloy with equal parts"], "electron_barrier_eV": 0.93, "hole_barrier_eV": 0.8, "hse06_band_gap_eV": 1.73, "interface_energy_J_per_m2": 0.74, "interface_energy_with_no_reservoir_J_per_m2": 0.87, "values_are": "means over the cells", "cells_without_a_result": 0, "barrier_standard_error_eV": 0.08, "barrier_standard_error_is": "from these cells' scatter", "chemical_potentials_against_the_elements_eV": {"In": -0.35, "Ga": -0.64, "P": -0.35, "Ir": -0.33, "Ge": -0.33}, "cells": [{"contact_face": "(100)", "contact_strains_percent": [4.6, -2.7], "area_angstrom2": 114.3, "formula": "Ga35Ge50In35Ir59P72", "electron_barrier_eV": 1.0, "hole_barrier_eV": 0.74, "interface_energy_J_per_m2": 0.77, "rough_electron_barriers_at_the_semiconductors_upper_and_lower_faces_from_the_field_in_its_middle_eV": [1.12, 0.87], "k_mesh": [4, 2, 1], "largest_force_eV_per_angstrom": 0.048, "relaxation_settled": true, "thickest_mixed_layer_angstrom": 0.9, "contact_atoms": 109, "contact_atoms_over_3.6_angstrom_from_the_semiconductors": 70, "structure_from_the_learned_potential": {"lattice_angstrom": [[-8.004, 5.714, 0.0], [-4.002, -11.427, 0.0], [1.807, -0.395, 43.183]], "species": ["Ir", "Ir", "Ir", "Ir", "Ir", "Ir", "Ir", "Ir", "Ir", "Ir", "Ge", "Ge", "Ge", "Ge", "Ge", "Ge", "Ge", "Ge", "Ge", "Ge", "Ir", "Ir", "Ir", "Ir", "Ir", "Ir", "Ir", "Ir", "Ir", "Ga", "P", "P", "Ga", "P", "Ga", "P", "Ir", "P", "Ga", "P", "Ga", "In", "In", "P", "P", "In", "P", "In", "In", "P", "P", "P", "P", "P", "Ga", "P", "P", "Ga", "Ga", "Ga", "Ga", "In", "In", "In", "In", "In", "P", "P", "P", "P", "P", "Ga", "P", "Ga", "P", "Ga", "P", "Ga", "P", "Ga", "P", "P", "In", "P", "In", "P", "In", "P", "In", "P", "In", "Ga", "P", "Ga", "P", "Ga", "P", "Ga", "P", "Ga", "P", "P", "In", "P", "In", "P", "In", "P", "In", "P", "In", "Ga", "P", "Ga", "P", "Ga", "P", "Ga", "P", "Ga", "P", "P", "In", "P", "In", "P", "In", "P", "In", "P", "In", "Ga", "P", "Ga", "P", "Ga", "P", "Ga", "P", "Ga", "P", "P", "P", "P", "P", "P", "In", "In", "In", "In", "In", "Ga", "Ga", "Ga", "P", "Ga", "Ga", "P", "P", "P", "P", "P", "P", "P", "P", "P", "In", "Ir", "In", "In", "In", "P", "In", "Ir", "Ir", "Ir", "Ir", "Ir", "Ir", "Ir", "Ir", "Ge", "Ge", "Ge", "Ge", "Ge", "Ge", "Ge", "Ge", "Ge", "Ge", "Ir", "Ir", "Ir", "Ir", "Ir", "Ir", "Ir", "Ir", "Ir", "Ir", "Ge", "Ge", "Ge", "Ge", "Ge", "Ge", "Ge", "Ge", "Ge", "Ge", "Ir", "Ir", "Ir", "Ir", "Ir", "Ir", "Ir", "Ir", "Ir", "Ir", "Ge", "Ge", "Ge", "Ge", "Ge", "Ge", "Ge", "Ge", "Ge", "Ge", "Ir", "Ir", "Ir", "Ir", "Ir", "Ir", "Ir", "Ir", "Ir", "Ir", "Ge", "Ge", "Ge", "Ge", "Ge", "Ge", "Ge", "Ge", "Ge", "Ge"], "cartesian_positions_angstrom": [[-4.076, -10.988, -18.43], [-7.438, 2.643, -18.408], [-9.802, 0.597, -18.395], [-6.504, -0.726, -18.413], [-4.992, -7.68, -18.328], [-2.455, -1.886, -18.32], [-8.773, -2.8, -18.354], [-5.82, -4.172, -18.275], [-7.995, -6.498, -18.334], [-3.313, 1.778, -18.286], [-9.605, -4.89, -17.451], [-2.653, -7.197, -17.402], [-4.175, -0.322, -17.386], [-5.142, 3.039, -17.3], [-3.504, -3.77, -17.043], [-8.024, 0.746, -16.776], [-5.408, -9.699, -16.716], [-8.469, 4.322, -16.786], [-6.906, -2.498, -16.643], [-6.28, -6.307, -16.642], [-6.93, 2.699, -15.638], [-11.278, -5.068, -15.654], [-2.641, -1.695, -15.591], [-6.102, -0.21, -15.622], [-9.174, -2.955, -15.589], [-2.256, -5.453, -15.55], [-4.176, -7.912, -15.542], [-5.392, -4.368, -15.397], [-3.562, 1.194, -15.366], [-9.483, -6.687, -15.01], [-1.335, -3.45, -14.726], [-6.301, -8.438, -14.491], [-4.889, -2.074, -14.6], [-7.544, -4.065, -14.42], [-8.286, -0.835, -14.401], [-5.577, 1.497, -14.208], [-7.248, -6.282, -14.206], [-10.865, -3.42, -14.137], [-4.037, -5.927, -13.898], [-2.757, -0.258, -13.81], [-0.37, -0.294, -13.713], [-1.886, -3.089, -12.176], [-6.24, -2.973, -12.245], [-3.866, -1.352, -12.132], [-7.957, -6.988, -12.083], [-5.845, 2.758, -11.987], [-8.079, -1.25, -12.003], [-5.979, -8.579, -11.947], [-10.124, -2.713, -11.789], [-4.093, -6.888, -11.763], [-7.917, 4.223, -11.791], [-6.023, -4.322, -10.081], [-1.972, 1.222, -10.025], [-5.958, 1.227, -9.99], [-7.995, -5.707, -10.077], [-1.997, -4.406, -10.009], [-10.016, -4.432, -9.973], [-3.968, -0.082, -10.033], [-8.008, 0.001, -9.995], [-7.98, 5.653, -9.922], [-4.034, -5.613, -9.867], [-6.017, -8.594, -8.03], [-5.957, 2.839, -8.014], [-1.98, -2.855, -8.008], [-6.023, -2.838, -8.014], [-10.015, -2.844, -7.985], [-7.985, -6.998, -8.045], [-3.991, -1.331, -8.007], [-8.017, -1.296, -7.997], [-4.027, -7.017, -7.967], [-7.971, 4.372, -7.946], [-8.004, -5.714, -6.003], [-6.003, 1.308, -6.003], [-8.004, 0.0, -6.003], [-10.005, -4.406, -6.003], [-4.002, -5.714, -6.003], [-2.001, 1.308, -6.003], [-4.002, 0.0, -6.003], [-6.003, -4.406, -6.003], [0.0, 0.0, -6.003], [-2.001, -4.406, -6.003], [-8.004, -7.021, -4.002], [-6.003, 2.857, -4.002], [-8.004, -1.308, -4.002], [-10.005, -2.857, -4.002], [-4.002, -7.021, -4.002], [-6.003, -8.57, -4.002], [-4.002, -1.308, -4.002], [-6.003, -2.857, -4.002], [-8.004, 4.406, -4.002], [-2.001, -2.857, -4.002], [-8.004, -5.714, -2.001], [-6.003, 1.308, -2.001], [-8.004, 0.0, -2.001], [-10.005, -4.406, -2.001], [-4.002, -5.714, -2.001], [-2.001, 1.308, -2.001], [-4.002, 0.0, -2.001], [-6.003, -4.406, -2.001], [0.0, 0.0, -2.001], [-2.001, -4.406, -2.001], [-8.004, -7.021, 0.0], [-6.003, 2.857, 0.0], [-8.004, -1.308, 0.0], [-10.005, -2.857, 0.0], [-4.002, -7.021, 0.0], [-6.003, -8.57, 0.0], [-4.002, -1.308, 0.0], [-6.003, -2.857, 0.0], [-8.004, 4.406, 0.0], [-2.001, -2.857, 0.0], [-8.004, -5.714, 2.001], [-6.003, 1.308, 2.001], [-8.004, 0.0, 2.001], [-10.005, -4.406, 2.001], [-4.002, -5.714, 2.001], [-2.001, 1.308, 2.001], [-4.002, 0.0, 2.001], [-6.003, -4.406, 2.001], [0.0, 0.0, 2.001], [-2.001, -4.406, 2.001], [-8.004, -7.021, 4.002], [-6.003, 2.857, 4.002], [-8.004, -1.308, 4.002], [-10.005, -2.857, 4.002], [-4.002, -7.021, 4.002], [-6.003, -8.57, 4.002], [-4.002, -1.308, 4.002], [-6.003, -2.857, 4.002], [-8.004, 4.406, 4.002], [-2.001, -2.857, 4.002], [-8.004, -5.714, 6.003], [-6.003, 1.308, 6.003], [-8.004, 0.0, 6.003], [-10.005, -4.406, 6.003], [-4.002, -5.714, 6.003], [-2.001, 1.308, 6.003], [-4.002, 0.0, 6.003], [-6.003, -4.406, 6.003], [0.0, 0.0, 6.003], [-2.001, -4.406, 6.003], [-3.943, -7.112, 7.912], [-8.047, -7.078, 7.925], [-7.996, -1.304, 8.003], [-3.977, -1.322, 8.004], [-8.075, 4.461, 8.037], [-6.091, 2.89, 8.003], [-6.014, -8.554, 8.001], [-5.993, -2.82, 7.987], [-1.993, -2.921, 8.081], [-9.936, -2.904, 8.038], [-7.884, -0.031, 10.003], [-3.952, -5.804, 9.832], [-3.973, 0.14, 9.861], [-6.006, -4.601, 9.785], [-8.048, -5.876, 9.94], [-8.062, 5.849, 9.997], [-6.035, 1.413, 10.056], [-9.938, -4.417, 10.06], [-2.097, 1.57, 10.148], [-1.995, -4.455, 10.127], [-4.389, -6.693, 12.121], [-8.049, -7.039, 12.101], [-7.009, -1.264, 12.13], [-7.751, 5.056, 12.259], [-3.867, 0.084, 12.251], [-5.752, -4.089, 12.163], [-3.203, 2.216, 12.341], [-2.608, -2.943, 12.283], [-6.278, 2.15, 12.569], [-9.53, -3.817, 12.526], [-9.899, -0.351, 12.831], [-4.76, -9.824, 13.002], [-9.838, -6.5, 13.463], [-6.197, -6.785, 13.543], [-5.174, -1.062, 13.548], [-3.777, -5.015, 13.68], [-3.21, -7.792, 13.811], [-8.517, 3.544, 13.782], [-7.798, 0.079, 13.829], [-7.323, -2.887, 13.797], [-7.896, -5.217, 14.688], [-3.263, 2.537, 14.771], [-9.622, 1.507, 14.857], [-2.188, -0.84, 14.992], [-9.008, -1.787, 15.067], [-5.237, -3.04, 15.29], [-5.941, 0.434, 15.463], [-6.768, 3.736, 15.538], [-11.591, -4.083, 15.608], [-4.588, -6.446, 15.594], [-9.816, -5.63, 16.322], [-6.845, -6.9, 16.426], [-4.961, 2.391, 16.5], [-1.963, 1.146, 16.442], [-3.537, -4.417, 16.477], [-4.198, -1.077, 16.375], [-1.083, -2.46, 16.586], [-8.404, 0.072, 16.62], [-7.569, -3.432, 16.527], [-10.784, -2.043, 16.638], [-5.83, -4.839, 17.593], [-6.586, -1.41, 17.554], [-5.06, -8.289, 17.671], [-7.255, 1.977, 17.665], [-8.2, 5.378, 17.549], [-8.568, -7.123, 18.219], [-9.404, -3.716, 18.168], [-3.748, 0.816, 18.198], [-10.195, -0.228, 18.315], [-2.964, -2.575, 18.198], [-10.353, -5.718, 19.177], [-3.168, -8.014, 19.327], [-5.486, 2.279, 19.302], [-3.975, -4.538, 19.274], [-4.74, -1.179, 19.204], [-6.266, -6.711, 19.266], [-7.078, -3.297, 19.295], [-1.431, 1.21, 19.291], [-7.861, 0.109, 19.339], [-8.642, 3.527, 19.322], [-8.048, -5.305, 20.348], [-8.852, -1.912, 20.37], [-3.187, 2.658, 20.356], [-1.632, -4.173, 20.408], [-2.433, -0.786, 20.352], [-6.826, 3.827, 20.967], [-3.613, -9.917, 20.976], [-6.027, 0.371, 20.965], [-4.437, -6.457, 20.968], [-5.243, -3.044, 20.981], [-9.861, -5.606, 21.996], [-10.664, -2.167, 22.079], [-5.054, 2.389, 22.028], [-3.474, -4.469, 22.072], [-4.268, -1.032, 22.003], [-6.754, -6.841, 22.029], [-7.532, -3.424, 22.063], [-1.913, 1.09, 22.083], [-8.377, -0.031, 22.079], [-1.174, -2.258, 22.088], [-5.782, -4.861, 23.171], [-6.565, -1.382, 23.104], [-4.962, -8.296, 23.058], [-7.406, 2.01, 23.062], [-8.17, 5.412, 23.19], [-8.55, -7.174, 23.72], [-9.327, -3.661, 23.718], [-3.776, 0.892, 23.716], [-10.263, -0.278, 23.789], [-2.976, -2.611, 23.766]]}, "structure_relaxed_in_r2scan": {"lattice_angstrom": [[-8.004, 5.714, 0.0], [-4.002, -11.427, 0.0], [1.87, -0.493, 43.184]], "species": ["Ir", "Ir", "Ir", "Ir", "Ir", "Ir", "Ir", "Ir", "Ir", "Ir", "Ge", "Ge", "Ge", "Ge", "Ge", "Ge", "Ge", "Ge", "Ge", "Ge", "Ir", "Ir", "Ir", "Ir", "Ir", "Ir", "Ir", "Ir", "Ir", "Ga", "P", "P", "Ga", "P", "Ga", "P", "Ir", "P", "Ga", "P", "Ga", "In", "In", "P", "P", "In", "P", "In", "In", "P", "P", "P", "P", "P", "Ga", "P", "P", "Ga", "Ga", "Ga", "Ga", "In", "In", "In", "In", "In", "P", "P", "P", "P", "P", "Ga", "P", "Ga", "P", "Ga", "P", "Ga", "P", "Ga", "P", "P", "In", "P", "In", "P", "In", "P", "In", "P", "In", "Ga", "P", "Ga", "P", "Ga", "P", "Ga", "P", "Ga", "P", "P", "In", "P", "In", "P", "In", "P", "In", "P", "In", "Ga", "P", "Ga", "P", "Ga", "P", "Ga", "P", "Ga", "P", "P", "In", "P", "In", "P", "In", "P", "In", "P", "In", "Ga", "P", "Ga", "P", "Ga", "P", "Ga", "P", "Ga", "P", "P", "P", "P", "P", "P", "In", "In", "In", "In", "In", "Ga", "Ga", "Ga", "P", "Ga", "Ga", "P", "P", "P", "P", "P", "P", "P", "P", "P", "In", "Ir", "In", "In", "In", "P", "In", "Ir", "Ir", "Ir", "Ir", "Ir", "Ir", "Ir", "Ir", "Ge", "Ge", "Ge", "Ge", "Ge", "Ge", "Ge", "Ge", "Ge", "Ge", "Ir", "Ir", "Ir", "Ir", "Ir", "Ir", "Ir", "Ir", "Ir", "Ir", "Ge", "Ge", "Ge", "Ge", "Ge", "Ge", "Ge", "Ge", "Ge", "Ge", "Ir", "Ir", "Ir", "Ir", "Ir", "Ir", "Ir", "Ir", "Ir", "Ir", "Ge", "Ge", "Ge", "Ge", "Ge", "Ge", "Ge", "Ge", "Ge", "Ge", "Ir", "Ir", "Ir", "Ir", "Ir", "Ir", "Ir", "Ir", "Ir", "Ir", "Ge", "Ge", "Ge", "Ge", "Ge", "Ge", "Ge", "Ge", "Ge", "Ge"], "cartesian_positions_angstrom": [[-4.113, -10.935, -18.422], [-7.448, 2.707, -18.405], [-9.882, 0.661, -18.404], [-6.532, -0.736, -18.427], [-5.012, -7.671, -18.362], [-2.436, -1.9, -18.294], [-8.813, -2.795, -18.362], [-5.86, -4.022, -18.169], [-8.018, -6.473, -18.297], [-3.334, 1.803, -18.325], [-9.665, -4.891, -17.442], [-2.696, -7.146, -17.424], [-4.198, -0.303, -17.41], [-5.16, 3.074, -17.284], [-3.568, -3.782, -17.044], [-8.046, 0.742, -16.862], [-5.484, -9.638, -16.73], [-8.444, 4.332, -16.751], [-7.016, -2.431, -16.605], [-6.207, -6.168, -16.739], [-6.941, 2.607, -15.594], [-11.418, -4.962, -15.68], [-2.638, -1.731, -15.572], [-6.17, -0.247, -15.622], [-9.307, -2.896, -15.615], [-2.237, -5.418, -15.546], [-4.38, -7.751, -15.562], [-5.634, -4.347, -15.129], [-3.727, 1.331, -15.413], [-9.772, -6.71, -14.878], [-1.307, -3.428, -14.689], [-6.461, -8.304, -14.51], [-4.884, -2.049, -14.653], [-7.854, -4.17, -14.549], [-8.326, -0.833, -14.361], [-5.675, 1.397, -14.114], [-7.516, -6.262, -14.015], [-11.042, -3.29, -14.166], [-3.966, -5.879, -13.858], [-2.817, -0.164, -13.909], [-0.469, -0.082, -13.669], [-1.877, -2.968, -12.164], [-6.014, -3.23, -12.398], [-3.862, -1.263, -12.183], [-8.063, -7.041, -11.912], [-5.925, 2.714, -11.928], [-7.944, -1.466, -12.053], [-5.982, -8.517, -11.975], [-10.097, -2.763, -11.821], [-4.047, -6.887, -11.747], [-7.913, 4.329, -11.832], [-6.001, -4.338, -10.081], [-1.983, 1.265, -10.037], [-5.99, 1.188, -9.957], [-8.004, -5.676, -9.997], [-1.951, -4.43, -10.07], [-10.029, -4.42, -9.956], [-3.963, -0.07, -10.054], [-7.986, -0.105, -10.054], [-7.995, 5.681, -9.914], [-4.009, -5.614, -9.851], [-6.013, -8.585, -8.03], [-5.98, 2.834, -8.016], [-1.968, -2.891, -8.04], [-6.009, -2.833, -8.025], [-10.012, -2.84, -7.981], [-7.997, -7.013, -8.015], [-3.969, -1.333, -8.024], [-8.014, -1.308, -7.997], [-4.018, -7.016, -7.955], [-7.987, 4.376, -7.955], [-8.004, -5.714, -6.003], [-6.003, 1.308, -6.003], [-8.004, 0.0, -6.003], [-10.005, -4.406, -6.003], [-4.002, -5.714, -6.003], [-2.001, 1.308, -6.003], [-4.002, 0.0, -6.003], [-6.003, -4.406, -6.003], [0.0, 0.0, -6.003], [-2.001, -4.406, -6.003], [-8.004, -7.021, -4.002], [-6.003, 2.857, -4.002], [-8.004, -1.308, -4.002], [-10.005, -2.857, -4.002], [-4.002, -7.021, -4.002], [-6.003, -8.57, -4.002], [-4.002, -1.308, -4.002], [-6.003, -2.857, -4.002], [-8.004, 4.406, -4.002], [-2.001, -2.857, -4.002], [-8.004, -5.714, -2.001], [-6.003, 1.308, -2.001], [-8.004, 0.0, -2.001], [-10.005, -4.406, -2.001], [-4.002, -5.714, -2.001], [-2.001, 1.308, -2.001], [-4.002, 0.0, -2.001], [-6.003, -4.406, -2.001], [0.0, 0.0, -2.001], [-2.001, -4.406, -2.001], [-8.004, -7.021, 0.0], [-6.003, 2.857, 0.0], [-8.004, -1.308, 0.0], [-10.005, -2.857, 0.0], [-4.002, -7.021, 0.0], [-6.003, -8.57, 0.0], [-4.002, -1.308, 0.0], [-6.003, -2.857, 0.0], [-8.004, 4.406, 0.0], [-2.001, -2.857, 0.0], [-8.004, -5.714, 2.001], [-6.003, 1.308, 2.001], [-8.004, 0.0, 2.001], [-10.005, -4.406, 2.001], [-4.002, -5.714, 2.001], [-2.001, 1.308, 2.001], [-4.002, 0.0, 2.001], [-6.003, -4.406, 2.001], [0.0, 0.0, 2.001], [-2.001, -4.406, 2.001], [-8.004, -7.021, 4.002], [-6.003, 2.857, 4.002], [-8.004, -1.308, 4.002], [-10.005, -2.857, 4.002], [-4.002, -7.021, 4.002], [-6.003, -8.57, 4.002], [-4.002, -1.308, 4.002], [-6.003, -2.857, 4.002], [-8.004, 4.406, 4.002], [-2.001, -2.857, 4.002], [-8.004, -5.714, 6.003], [-6.003, 1.308, 6.003], [-8.004, 0.0, 6.003], [-10.005, -4.406, 6.003], [-4.002, -5.714, 6.003], [-2.001, 1.308, 6.003], [-4.002, 0.0, 6.003], [-6.003, -4.406, 6.003], [0.0, 0.0, 6.003], [-2.001, -4.406, 6.003], [-3.949, -7.107, 7.909], [-8.045, -7.096, 7.91], [-8.013, -1.309, 7.997], [-3.979, -1.319, 7.991], [-8.079, 4.474, 8.04], [-6.106, 2.891, 8.007], [-6.002, -8.564, 8.01], [-5.995, -2.817, 8.0], [-1.991, -2.917, 8.087], [-9.954, -2.908, 8.039], [-7.945, 0.008, 9.97], [-3.934, -5.82, 9.852], [-3.94, 0.178, 9.828], [-5.995, -4.619, 9.774], [-8.041, -5.868, 9.904], [-8.074, 5.871, 10.006], [-6.049, 1.389, 10.043], [-9.946, -4.43, 10.052], [-2.06, 1.591, 10.164], [-2.035, -4.397, 10.179], [-4.39, -6.79, 12.115], [-8.052, -7.017, 12.053], [-7.016, -1.382, 12.102], [-7.813, 4.99, 12.242], [-3.872, 0.01, 12.18], [-5.741, -4.144, 12.158], [-3.318, 2.18, 12.347], [-2.771, -2.86, 12.408], [-6.262, 2.063, 12.58], [-9.572, -3.886, 12.527], [-9.869, -0.436, 12.756], [-4.922, -9.97, 13.252], [-9.862, -6.572, 13.419], [-6.221, -6.826, 13.503], [-5.107, -1.327, 13.39], [-3.78, -5.122, 13.686], [-3.206, -7.86, 13.831], [-8.547, 3.478, 13.78], [-7.756, -0.033, 13.812], [-7.333, -3.024, 13.83], [-7.93, -5.321, 14.692], [-3.391, 2.528, 14.724], [-9.596, 1.42, 14.806], [-2.126, -0.915, 15.1], [-8.988, -1.837, 15.074], [-5.192, -3.169, 15.283], [-5.952, 0.334, 15.479], [-6.771, 3.632, 15.489], [-11.414, -4.109, 15.636], [-4.589, -6.534, 15.574], [-9.768, -5.78, 16.34], [-6.799, -7.028, 16.425], [-4.979, 2.335, 16.505], [-1.88, 1.228, 16.288], [-3.481, -4.549, 16.505], [-4.216, -1.195, 16.315], [-1.063, -2.588, 16.597], [-8.376, 0.044, 16.624], [-7.554, -3.465, 16.534], [-10.754, -2.021, 16.671], [-5.805, -4.928, 17.57], [-6.595, -1.454, 17.595], [-5.021, -8.313, 17.743], [-7.209, 1.915, 17.715], [-8.177, 5.292, 17.495], [-8.548, -7.224, 18.255], [-9.367, -3.756, 18.18], [-3.63, 0.77, 18.096], [-10.13, -0.261, 18.36], [-2.986, -2.642, 18.201], [-10.33, -5.762, 19.16], [-3.111, -8.057, 19.339], [-5.382, 2.11, 19.314], [-3.95, -4.616, 19.302], [-4.707, -1.141, 19.175], [-6.236, -6.746, 19.303], [-7.001, -3.415, 19.279], [-1.333, 1.072, 19.21], [-7.808, 0.047, 19.362], [-8.622, 3.496, 19.331], [-8.041, -5.39, 20.345], [-8.76, -1.983, 20.404], [-3.083, 2.575, 20.34], [-1.589, -4.218, 20.408], [-2.408, -0.846, 20.362], [-6.748, 3.757, 20.936], [-3.58, -9.999, 20.96], [-5.984, 0.288, 21.006], [-4.381, -6.51, 21.003], [-5.196, -3.116, 20.964], [-9.828, -5.666, 22.002], [-10.623, -2.257, 22.065], [-4.991, 2.317, 22.02], [-3.419, -4.506, 22.117], [-4.222, -1.133, 22.0], [-6.708, -6.869, 22.063], [-7.482, -3.528, 22.042], [-1.901, 1.02, 22.052], [-8.352, -0.06, 22.103], [-1.12, -2.295, 22.101], [-5.724, -4.904, 23.198], [-6.557, -1.474, 23.092], [-4.945, -8.358, 23.045], [-7.352, 1.975, 23.05], [-8.135, 5.374, 23.199], [-8.541, -7.221, 23.696], [-9.272, -3.721, 23.705], [-3.754, 0.814, 23.724], [-10.289, -0.337, 23.778], [-2.898, -2.647, 23.755]]}}, {"contact_face": "(001)", "contact_strains_percent": [0.9, -5.2], "area_angstrom2": 114.3, "formula": "Ga40Ge49In35Ir60P75", "electron_barrier_eV": 1.1, "hole_barrier_eV": 0.64, "interface_energy_J_per_m2": 0.8, "k_mesh": [4, 2, 1], "largest_force_eV_per_angstrom": 0.088, "relaxation_settled": true, "thickest_mixed_layer_angstrom": 0.7, "contact_atoms": 109, "contact_atoms_over_3.6_angstrom_from_the_semiconductors": 63, "structure_from_the_learned_potential": {"lattice_angstrom": [[4.002, 5.714, 0.0], [-12.006, 11.427, 0.0], [-3.67, -1.258, 43.803]], "species": ["Ir", "Ir", "Ir", "Ir", "Ir", "Ir", "Ge", "Ge", "Ge", "Ge", "Ge", "Ge", "Ge", "Ge", "Ge", "Ge", "Ge", "Ge", "Ir", "Ir", "Ir", "Ir", "Ir", "Ir", "Ir", "Ir", "Ir", "Ir", "Ir", "Ir", "Ga", "P", "P", "Ga", "P", "Ga", "P", "Ga", "P", "Ga", "P", "P", "In", "In", "In", "In", "P", "P", "In", "P", "Ga", "P", "P", "Ga", "P", "P", "Ga", "Ga", "P", "Ga", "In", "In", "In", "In", "P", "In", "P", "P", "P", "P", "Ga", "P", "Ga", "P", "Ga", "P", "Ga", "P", "Ga", "P", "P", "In", "P", "In", "P", "In", "P", "In", "P", "In", "Ga", "P", "Ga", "P", "Ga", "P", "Ga", "P", "Ga", "P", "P", "In", "P", "In", "P", "In", "P", "In", "P", "In", "Ga", "P", "Ga", "P", "Ga", "P", "Ga", "P", "Ga", "P", "P", "In", "P", "In", "P", "In", "P", "In", "P", "In", "Ga", "P", "Ga", "P", "Ga", "P", "Ga", "P", "Ga", "P", "P", "P", "P", "P", "In", "P", "In", "In", "In", "In", "Ga", "Ga", "P", "Ga", "P", "P", "Ga", "P", "Ga", "P", "P", "P", "In", "In", "In", "P", "P", "In", "In", "P", "Ga", "Ga", "P", "P", "P", "Ga", "Ge", "P", "Ga", "P", "Ga", "Ir", "Ir", "Ir", "Ir", "Ir", "Ir", "Ir", "Ir", "Ir", "Ir", "Ir", "Ir", "Ge", "Ge", "Ge", "Ge", "Ge", "Ge", "Ge", "Ge", "Ge", "Ge", "Ge", "Ge", "Ir", "Ir", "Ir", "Ir", "Ir", "Ir", "Ir", "Ir", "Ir", "Ir", "Ir", "Ir", "Ge", "Ge", "Ge", "Ge", "Ge", "Ge", "Ge", "Ge", "Ge", "Ge", "Ge", "Ge", "Ir", "Ir", "Ir", "Ir", "Ir", "Ir", "Ir", "Ir", "Ir", "Ir", "Ir", "Ir", "Ge", "Ge", "Ge", "Ge", "Ge", "Ge", "Ge", "Ge", "Ge", "Ge", "Ge", "Ge", "Ir", "Ir", "Ir", "Ir", "Ir", "Ir"], "cartesian_positions_angstrom": [[1.486, 5.35, -18.371], [-7.908, 11.046, -18.272], [-5.243, 5.362, -18.316], [-0.596, 2.492, -18.298], [-5.918, 13.956, -18.155], [-3.22, 8.288, -18.186], [-2.858, 5.97, -17.481], [-0.791, 8.757, -17.472], [-5.496, 11.645, -17.356], [3.944, 5.917, -17.419], [1.882, 3.017, -17.388], [-7.439, 8.738, -17.348], [-2.776, 11.887, -16.625], [-9.4, 11.872, -16.571], [0.14, 6.136, -16.624], [-2.092, 3.481, -16.459], [-7.324, 14.738, -16.199], [-4.564, 9.066, -16.15], [2.601, 6.967, -15.662], [0.343, 3.744, -15.644], [-8.815, 9.635, -15.558], [-6.898, 12.371, -15.514], [-2.041, 9.772, -15.55], [-4.273, 6.684, -15.506], [-1.755, 5.622, -15.218], [-0.022, 8.032, -15.158], [-6.758, 7.87, -14.886], [-11.09, 11.184, -14.869], [-9.422, 13.639, -14.891], [-4.32, 11.188, -14.707], [2.519, 4.684, -14.706], [-2.383, 7.724, -14.452], [-5.186, 13.406, -14.346], [-6.581, 10.222, -14.348], [0.334, 1.947, -14.216], [-3.698, 4.573, -14.075], [-1.992, 11.596, -13.971], [-8.77, 11.521, -13.709], [1.383, 6.962, -13.668], [-0.102, 5.112, -13.504], [-7.883, 16.051, -12.35], [-4.16, 10.232, -12.309], [-6.033, 8.436, -12.22], [-9.725, 14.21, -12.148], [-5.965, 14.374, -12.074], [-2.197, 8.597, -12.026], [-7.974, 10.271, -11.865], [-4.018, 4.197, -11.777], [-1.982, 2.698, -11.704], [0.094, 4.076, -11.504], [-4.069, 11.415, -10.192], [-6.048, 7.011, -10.115], [-5.989, 12.812, -10.053], [-7.91, 17.115, -10.126], [-9.929, 12.765, -10.045], [-2.044, 6.993, -10.04], [-4.043, 5.708, -9.985], [-7.951, 11.496, -9.887], [2.021, 6.841, -9.801], [-0.036, 5.679, -9.83], [-5.987, 8.545, -8.061], [-2.041, 8.566, -8.033], [-9.976, 14.303, -8.025], [-5.966, 14.297, -8.005], [-4.018, 10.152, -8.094], [-2.027, 2.858, -7.968], [-7.954, 15.842, -8.05], [-4.036, 4.404, -7.986], [-7.964, 10.121, -7.963], [-0.02, 4.363, -7.89], [-8.004, 11.427, -6.003], [-6.003, 12.735, -6.003], [-4.002, 5.714, -6.003], [-2.001, 7.021, -6.003], [-4.002, 11.427, -6.003], [-6.003, 7.021, -6.003], [4.002, 5.714, -6.003], [-10.005, 12.735, -6.003], [0.0, 5.714, -6.003], [2.001, 7.021, -6.003], [-8.004, 10.119, -4.002], [-6.003, 14.284, -4.002], [-4.002, 4.406, -4.002], [-2.001, 8.57, -4.002], [-4.002, 10.119, -4.002], [-6.003, 8.57, -4.002], [-8.004, 15.833, -4.002], [2.001, 2.857, -4.002], [0.0, 4.406, -4.002], [-2.001, 2.857, -4.002], [-8.004, 11.427, -2.001], [-6.003, 12.735, -2.001], [-4.002, 5.714, -2.001], [-2.001, 7.021, -2.001], [-4.002, 11.427, -2.001], [-6.003, 7.021, -2.001], [4.002, 5.714, -2.001], [-10.005, 12.735, -2.001], [0.0, 5.714, -2.001], [2.001, 7.021, -2.001], [-8.004, 10.119, 0.0], [-6.003, 14.284, 0.0], [-4.002, 4.406, 0.0], [-2.001, 8.57, 0.0], [-4.002, 10.119, 0.0], [-6.003, 8.57, 0.0], [-8.004, 15.833, 0.0], [2.001, 2.857, 0.0], [0.0, 4.406, 0.0], [-2.001, 2.857, 0.0], [-8.004, 11.427, 2.001], [-6.003, 12.735, 2.001], [-4.002, 5.714, 2.001], [-2.001, 7.021, 2.001], [-4.002, 11.427, 2.001], [-6.003, 7.021, 2.001], [4.002, 5.714, 2.001], [-10.005, 12.735, 2.001], [0.0, 5.714, 2.001], [2.001, 7.021, 2.001], [-8.004, 10.119, 4.002], [-6.003, 14.284, 4.002], [-4.002, 4.406, 4.002], [-2.001, 8.57, 4.002], [-4.002, 10.119, 4.002], [-6.003, 8.57, 4.002], [-8.004, 15.833, 4.002], [2.001, 2.857, 4.002], [0.0, 4.406, 4.002], [-2.001, 2.857, 4.002], [-8.004, 11.427, 6.003], [-6.003, 12.735, 6.003], [-4.002, 5.714, 6.003], [-2.001, 7.021, 6.003], [-4.002, 11.427, 6.003], [-6.003, 7.021, 6.003], [4.002, 5.714, 6.003], [-10.005, 12.735, 6.003], [0.0, 5.714, 6.003], [2.001, 7.021, 6.003], [-7.984, 10.041, 7.907], [-0.02, 4.412, 7.936], [-8.004, 15.765, 7.976], [-4.022, 4.478, 8.034], [-2.043, 2.926, 7.922], [-3.995, 10.183, 8.122], [-10.037, 14.263, 8.018], [-2.021, 8.615, 8.026], [-5.988, 14.23, 8.027], [-5.948, 8.532, 8.099], [-0.051, 5.816, 9.837], [-8.011, 11.336, 9.859], [2.001, 6.956, 9.784], [-8.07, 17.038, 9.98], [-10.033, 12.586, 9.942], [-6.03, 12.63, 9.996], [-3.961, 5.796, 10.068], [-2.002, 7.152, 10.11], [-3.956, 11.438, 10.281], [-5.956, 7.087, 10.232], [0.034, 4.316, 11.598], [-8.058, 9.897, 11.686], [-1.946, 2.812, 11.693], [-10.043, 14.146, 11.885], [-6.157, 14.204, 11.936], [-3.858, 4.388, 11.961], [-8.137, 15.818, 12.035], [-1.998, 8.72, 12.186], [-5.889, 8.601, 12.363], [-3.973, 10.336, 12.505], [0.483, 5.206, 13.655], [-8.596, 10.938, 13.679], [1.922, 7.079, 13.744], [-7.185, 12.866, 13.932], [-5.398, 6.082, 14.185], [-3.097, 4.72, 14.249], [-4.454, 13.551, 14.275], [1.284, 2.103, 14.366], [-8.591, 16.27, 14.474], [-1.754, 7.882, 14.632], [-6.084, 10.535, 15.015], [-3.674, 11.311, 14.971], [-6.077, 8.089, 15.194], [-10.347, 11.482, 15.35], [0.649, 8.178, 15.318], [-8.607, 13.935, 15.391], [-1.116, 5.776, 15.421], [-0.677, 1.451, 15.565], [-3.639, 6.817, 15.69], [-1.374, 9.919, 15.737], [1.058, 3.931, 15.776], [-8.3, 9.657, 15.89], [-6.068, 12.763, 16.019], [-3.894, 9.198, 16.353], [-1.38, 3.6, 16.611], [-6.703, 15.073, 16.691], [0.884, 6.268, 16.751], [-8.51, 12.003, 16.854], [-6.154, 6.308, 16.868], [-6.759, 8.908, 17.629], [-11.482, 11.848, 17.63], [-9.476, 14.63, 17.689], [-0.116, 8.914, 17.646], [-2.238, 6.127, 17.678], [-4.792, 11.793, 17.835], [-2.565, 8.464, 18.376], [0.088, 2.677, 18.481], [-5.228, 14.135, 18.548], [-4.594, 5.487, 18.55], [2.132, 5.514, 18.612], [-7.228, 11.202, 18.674], [-7.561, 15.554, 19.048], [-9.58, 12.642, 19.104], [-2.241, 4.093, 19.009], [-6.872, 6.983, 19.127], [-0.255, 6.912, 19.015], [-4.945, 9.752, 19.064], [-9.118, 10.347, 20.026], [-7.091, 13.252, 19.979], [0.226, 4.62, 19.953], [-4.367, 7.5, 19.913], [2.263, 7.527, 19.961], [-2.482, 10.338, 19.957], [-4.363, 13.543, 20.895], [-6.306, 10.646, 20.952], [1.003, 2.08, 20.886], [-3.677, 4.942, 20.869], [3.029, 4.94, 20.921], [-1.624, 7.796, 20.816], [-5.876, 8.322, 21.743], [-3.849, 11.236, 21.78], [-8.51, 14.082, 21.802], [-1.2, 5.478, 21.74], [-10.549, 11.193, 21.824], [0.831, 8.37, 21.751], [-8.214, 9.776, 22.35], [-6.183, 12.646, 22.348], [1.14, 4.053, 22.306], [-3.493, 6.962, 22.226], [-0.848, 1.212, 22.32], [-1.543, 9.742, 22.267], [-6.643, 14.925, 23.261], [-8.693, 12.104, 23.199], [-1.277, 3.501, 23.173], [-5.984, 6.364, 23.163], [0.654, 6.382, 23.156], [-4.025, 9.239, 23.154], [-6.76, 8.917, 24.091], [-4.724, 11.826, 24.144], [-9.454, 14.616, 24.137], [-2.093, 6.098, 24.056], [-11.406, 11.792, 24.154], [-0.083, 8.907, 24.079], [-5.236, 14.087, 25.151], [-7.273, 11.228, 24.966], [0.089, 2.635, 25.095], [-4.564, 5.507, 24.916], [2.114, 5.531, 24.95], [-2.581, 8.393, 24.986]]}, "structure_relaxed_in_r2scan": {"lattice_angstrom": [[4.002, 5.714, 0.0], [-12.006, 11.427, 0.0], [-3.781, -1.288, 43.924]], "species": ["Ir", "Ir", "Ir", "Ir", "Ir", "Ir", "Ge", "Ge", "Ge", "Ge", "Ge", "Ge", "Ge", "Ge", "Ge", "Ge", "Ge", "Ge", "Ir", "Ir", "Ir", "Ir", "Ir", "Ir", "Ir", "Ir", "Ir", "Ir", "Ir", "Ir", "Ga", "P", "P", "Ga", "P", "Ga", "P", "Ga", "P", "Ga", "P", "P", "In", "In", "In", "In", "P", "P", "In", "P", "Ga", "P", "P", "Ga", "P", "P", "Ga", "Ga", "P", "Ga", "In", "In", "In", "In", "P", "In", "P", "P", "P", "P", "Ga", "P", "Ga", "P", "Ga", "P", "Ga", "P", "Ga", "P", "P", "In", "P", "In", "P", "In", "P", "In", "P", "In", "Ga", "P", "Ga", "P", "Ga", "P", "Ga", "P", "Ga", "P", "P", "In", "P", "In", "P", "In", "P", "In", "P", "In", "Ga", "P", "Ga", "P", "Ga", "P", "Ga", "P", "Ga", "P", "P", "In", "P", "In", "P", "In", "P", "In", "P", "In", "Ga", "P", "Ga", "P", "Ga", "P", "Ga", "P", "Ga", "P", "P", "P", "P", "P", "In", "P", "In", "In", "In", "In", "Ga", "Ga", "P", "Ga", "P", "P", "Ga", "P", "Ga", "P", "P", "P", "In", "In", "In", "P", "P", "In", "In", "P", "Ga", "Ga", "P", "P", "P", "Ga", "Ge", "P", "Ga", "P", "Ga", "Ir", "Ir", "Ir", "Ir", "Ir", "Ir", "Ir", "Ir", "Ir", "Ir", "Ir", "Ir", "Ge", "Ge", "Ge", "Ge", "Ge", "Ge", "Ge", "Ge", "Ge", "Ge", "Ge", "Ge", "Ir", "Ir", "Ir", "Ir", "Ir", "Ir", "Ir", "Ir", "Ir", "Ir", "Ir", "Ir", "Ge", "Ge", "Ge", "Ge", "Ge", "Ge", "Ge", "Ge", "Ge", "Ge", "Ge", "Ge", "Ir", "Ir", "Ir", "Ir", "Ir", "Ir", "Ir", "Ir", "Ir", "Ir", "Ir", "Ir", "Ge", "Ge", "Ge", "Ge", "Ge", "Ge", "Ge", "Ge", "Ge", "Ge", "Ge", "Ge", "Ir", "Ir", "Ir", "Ir", "Ir", "Ir"], "cartesian_positions_angstrom": [[1.658, 5.37, -18.468], [-7.675, 11.111, -18.354], [-5.096, 5.35, -18.412], [-0.424, 2.511, -18.365], [-5.8, 13.912, -18.274], [-3.018, 8.335, -18.294], [-2.757, 6.018, -17.541], [-0.588, 8.784, -17.555], [-5.265, 11.692, -17.279], [4.094, 5.966, -17.466], [1.974, 3.067, -17.411], [-7.32, 8.784, -17.448], [-2.517, 11.955, -16.674], [-9.201, 11.892, -16.675], [0.386, 6.11, -16.624], [-1.95, 3.53, -16.545], [-7.199, 14.757, -16.302], [-4.382, 9.11, -16.266], [2.722, 7.026, -15.695], [0.433, 3.776, -15.627], [-8.731, 9.66, -15.643], [-6.793, 12.43, -15.494], [-1.896, 9.773, -15.636], [-4.139, 6.764, -15.577], [-1.643, 5.675, -15.253], [0.091, 8.055, -15.221], [-6.741, 7.857, -14.84], [-10.946, 11.244, -15.055], [-9.287, 13.668, -14.976], [-4.211, 11.232, -14.866], [2.641, 4.75, -14.632], [-2.28, 7.781, -14.452], [-5.092, 13.483, -14.319], [-6.42, 10.2, -14.574], [0.491, 1.936, -14.239], [-3.681, 4.646, -14.153], [-1.905, 11.592, -14.017], [-8.592, 11.527, -13.788], [1.471, 6.997, -13.707], [0.038, 5.144, -13.537], [-7.982, 15.959, -12.264], [-4.154, 10.281, -12.32], [-6.078, 8.563, -12.2], [-9.798, 14.124, -12.124], [-5.99, 14.364, -12.073], [-2.217, 8.638, -12.033], [-8.042, 10.283, -11.849], [-4.007, 4.223, -11.847], [-2.006, 2.716, -11.697], [0.063, 4.099, -11.531], [-4.087, 11.422, -10.18], [-6.068, 7.03, -10.158], [-6.03, 12.806, -10.055], [-7.993, 17.041, -10.069], [-10.015, 12.706, -10.022], [-2.069, 7.018, -10.061], [-4.062, 5.721, -10.019], [-7.997, 11.487, -9.869], [1.99, 6.851, -9.811], [-0.066, 5.696, -9.845], [-5.998, 8.534, -8.07], [-2.06, 8.57, -8.031], [-10.026, 14.285, -8.026], [-5.987, 14.284, -8.007], [-4.037, 10.155, -8.088], [-2.055, 2.86, -7.967], [-7.997, 15.806, -8.011], [-4.054, 4.417, -8.013], [-7.983, 10.109, -7.959], [-0.049, 4.373, -7.906], [-8.004, 11.427, -6.003], [-6.003, 12.735, -6.003], [-4.002, 5.714, -6.003], [-2.001, 7.021, -6.003], [-4.002, 11.427, -6.003], [-6.003, 7.021, -6.003], [4.002, 5.714, -6.003], [-10.005, 12.735, -6.003], [0.0, 5.714, -6.003], [2.001, 7.021, -6.003], [-8.004, 10.119, -4.002], [-6.003, 14.284, -4.002], [-4.002, 4.406, -4.002], [-2.001, 8.57, -4.002], [-4.002, 10.119, -4.002], [-6.003, 8.57, -4.002], [-8.004, 15.833, -4.002], [2.001, 2.857, -4.002], [0.0, 4.406, -4.002], [-2.001, 2.857, -4.002], [-8.004, 11.427, -2.001], [-6.003, 12.735, -2.001], [-4.002, 5.714, -2.001], [-2.001, 7.021, -2.001], [-4.002, 11.427, -2.001], [-6.003, 7.021, -2.001], [4.002, 5.714, -2.001], [-10.005, 12.735, -2.001], [0.0, 5.714, -2.001], [2.001, 7.021, -2.001], [-8.004, 10.119, 0.0], [-6.003, 14.284, 0.0], [-4.002, 4.406, 0.0], [-2.001, 8.57, 0.0], [-4.002, 10.119, 0.0], [-6.003, 8.57, 0.0], [-8.004, 15.833, 0.0], [2.001, 2.857, 0.0], [0.0, 4.406, 0.0], [-2.001, 2.857, 0.0], [-8.004, 11.427, 2.001], [-6.003, 12.735, 2.001], [-4.002, 5.714, 2.001], [-2.001, 7.021, 2.001], [-4.002, 11.427, 2.001], [-6.003, 7.021, 2.001], [4.002, 5.714, 2.001], [-10.005, 12.735, 2.001], [0.0, 5.714, 2.001], [2.001, 7.021, 2.001], [-8.004, 10.119, 4.002], [-6.003, 14.284, 4.002], [-4.002, 4.406, 4.002], [-2.001, 8.57, 4.002], [-4.002, 10.119, 4.002], [-6.003, 8.57, 4.002], [-8.004, 15.833, 4.002], [2.001, 2.857, 4.002], [0.0, 4.406, 4.002], [-2.001, 2.857, 4.002], [-8.004, 11.427, 6.003], [-6.003, 12.735, 6.003], [-4.002, 5.714, 6.003], [-2.001, 7.021, 6.003], [-4.002, 11.427, 6.003], [-6.003, 7.021, 6.003], [4.002, 5.714, 6.003], [-10.005, 12.735, 6.003], [0.0, 5.714, 6.003], [2.001, 7.021, 6.003], [-8.007, 10.03, 7.909], [-0.024, 4.422, 7.95], [-8.019, 15.772, 7.99], [-4.027, 4.475, 8.047], [-2.042, 2.923, 7.926], [-4.015, 10.169, 8.084], [-10.048, 14.262, 8.018], [-2.029, 8.611, 8.021], [-6.018, 14.223, 8.026], [-5.966, 8.52, 8.094], [-0.057, 5.84, 9.841], [-8.046, 11.319, 9.856], [2.004, 6.976, 9.813], [-8.079, 17.038, 9.997], [-10.053, 12.594, 9.951], [-6.066, 12.618, 9.991], [-3.981, 5.793, 10.075], [-2.021, 7.16, 10.113], [-3.987, 11.406, 10.203], [-5.992, 7.072, 10.226], [0.02, 4.375, 11.628], [-8.123, 9.872, 11.699], [-1.952, 2.857, 11.693], [-10.072, 14.177, 11.872], [-6.229, 14.19, 11.928], [-3.875, 4.406, 12.007], [-8.154, 15.841, 12.076], [-2.033, 8.739, 12.173], [-5.91, 8.61, 12.34], [-4.012, 10.342, 12.38], [0.514, 5.276, 13.673], [-8.581, 10.935, 13.69], [1.932, 7.157, 13.773], [-7.181, 12.86, 13.957], [-5.359, 6.08, 14.271], [-3.147, 4.772, 14.314], [-4.413, 13.526, 14.325], [1.298, 2.116, 14.315], [-8.692, 16.316, 14.539], [-1.802, 7.932, 14.618], [-6.102, 10.588, 14.996], [-3.688, 11.336, 15.163], [-6.059, 8.117, 15.158], [-10.34, 11.514, 15.372], [0.605, 8.193, 15.351], [-8.626, 13.922, 15.411], [-1.112, 5.841, 15.423], [-0.661, 1.494, 15.612], [-3.61, 6.882, 15.78], [-1.386, 9.908, 15.8], [1.066, 3.942, 15.742], [-8.33, 9.668, 15.865], [-6.076, 12.818, 16.054], [-3.909, 9.225, 16.517], [-1.352, 3.655, 16.637], [-6.696, 15.101, 16.741], [1.05, 6.234, 16.688], [-8.474, 11.997, 16.902], [-6.017, 6.359, 16.916], [-6.784, 8.926, 17.62], [-11.48, 11.878, 17.674], [-9.443, 14.63, 17.71], [-0.043, 8.941, 17.689], [-2.171, 6.148, 17.709], [-4.662, 11.814, 17.773], [-2.479, 8.464, 18.494], [0.156, 2.708, 18.532], [-5.198, 14.108, 18.596], [-4.515, 5.481, 18.598], [2.181, 5.496, 18.638], [-7.15, 11.209, 18.704], [-7.503, 15.544, 19.068], [-9.537, 12.618, 19.132], [-2.143, 4.106, 19.025], [-6.787, 7.008, 19.155], [-0.162, 6.895, 18.98], [-4.886, 9.739, 18.97], [-9.039, 10.349, 20.05], [-7.049, 13.242, 20.044], [0.282, 4.641, 20.017], [-4.323, 7.519, 19.966], [2.32, 7.53, 19.989], [-2.422, 10.379, 20.022], [-4.31, 13.572, 20.923], [-6.168, 10.631, 20.958], [1.048, 2.107, 20.934], [-3.616, 4.975, 20.905], [3.125, 4.938, 20.93], [-1.502, 7.802, 20.836], [-5.845, 8.3, 21.784], [-3.751, 11.313, 21.849], [-8.427, 14.12, 21.887], [-1.16, 5.473, 21.788], [-10.492, 11.21, 21.842], [0.922, 8.428, 21.8], [-8.132, 9.846, 22.358], [-6.139, 12.641, 22.377], [1.25, 4.112, 22.333], [-3.402, 7.016, 22.267], [-0.829, 1.204, 22.332], [-1.492, 9.756, 22.31], [-6.525, 14.938, 23.323], [-8.638, 12.121, 23.27], [-1.149, 3.494, 23.227], [-5.865, 6.36, 23.262], [0.696, 6.411, 23.208], [-3.978, 9.275, 23.184], [-6.714, 8.921, 24.08], [-4.698, 11.847, 24.204], [-9.392, 14.635, 24.219], [-2.051, 6.107, 24.106], [-11.394, 11.792, 24.135], [-0.025, 8.903, 24.111], [-5.129, 14.121, 25.282], [-7.227, 11.19, 25.043], [0.131, 2.61, 25.217], [-4.519, 5.447, 25.063], [2.189, 5.542, 25.011], [-2.496, 8.415, 25.025]]}}, {"contact_face": "(101)", "contact_strains_percent": [6.5, -4.7], "area_angstrom2": 91.5, "formula": "Ga24Ge48In28Ir49P52", "electron_barrier_eV": 0.9, "hole_barrier_eV": 0.84, "interface_energy_J_per_m2": 0.61, "k_mesh": [4, 2, 1], "largest_force_eV_per_angstrom": 0.105, "relaxation_settled": true, "thickest_mixed_layer_angstrom": 0.0, "contact_atoms": 97, "contact_atoms_over_3.6_angstrom_from_the_semiconductors": 66, "structure_from_the_learned_potential": {"lattice_angstrom": [[8.004, 0.0, 0.0], [0.0, 11.427, 0.0], [3.148, 1.838, 42.841]], "species": ["Ir", "Ir", "Ir", "Ir", "Ir", "Ir", "Ge", "Ge", "Ge", "Ge", "Ge", "Ge", "Ge", "Ge", "Ge", "Ge", "Ge", "Ge", "Ir", "Ir", "Ir", "Ir", "Ir", "Ir", "In", "P", "In", "In", "In", "P", "P", "P", "P", "P", "Ga", "Ga", "P", "P", "Ga", "Ga", "In", "In", "In", "In", "P", "P", "P", "P", "Ga", "P", "Ga", "P", "Ga", "P", "Ga", "P", "P", "In", "P", "In", "P", "In", "P", "In", "Ga", "P", "Ga", "P", "Ga", "P", "Ga", "P", "P", "In", "P", "In", "P", "In", "P", "In", "Ga", "P", "Ga", "P", "Ga", "P", "Ga", "P", "P", "In", "P", "In", "P", "In", "P", "In", "Ga", "P", "Ga", "P", "Ga", "P", "Ga", "P", "P", "P", "P", "P", "In", "In", "In", "In", "Ga", "P", "Ga", "Ga", "Ga", "P", "P", "P", "P", "P", "P", "In", "P", "In", "In", "In", "Ir", "Ir", "Ir", "Ir", "Ir", "Ir", "Ir", "Ge", "Ge", "Ge", "Ge", "Ge", "Ge", "Ge", "Ge", "Ge", "Ge", "Ir", "Ir", "Ge", "Ge", "Ir", "Ir", "Ir", "Ir", "Ir", "Ir", "Ir", "Ir", "Ir", "Ir", "Ge", "Ge", "Ge", "Ge", "Ge", "Ge", "Ge", "Ge", "Ge", "Ge", "Ge", "Ge", "Ir", "Ir", "Ir", "Ir", "Ir", "Ir", "Ir", "Ir", "Ir", "Ir", "Ir", "Ir", "Ge", "Ge", "Ge", "Ge", "Ge", "Ge", "Ge", "Ge", "Ge", "Ge", "Ge", "Ge", "Ir", "Ir", "Ir", "Ir", "Ir", "Ir"], "cartesian_positions_angstrom": [[1.775, 4.962, -16.439], [1.735, 1.164, -16.366], [5.618, 10.605, -16.43], [5.753, 6.814, -16.4], [5.73, 2.994, -16.377], [1.746, 8.646, -16.313], [7.307, 1.06, -16.386], [7.32, 8.739, -16.369], [7.333, 4.91, -16.365], [4.185, 4.912, -15.619], [4.134, 1.139, -15.523], [4.155, 8.665, -15.501], [2.064, 10.628, -14.897], [1.975, 3.086, -14.845], [1.98, 6.754, -14.739], [6.653, 10.629, -14.256], [6.925, 2.9, -14.201], [6.936, 6.876, -14.174], [0.326, 4.898, -13.971], [4.449, 6.687, -13.841], [0.365, 0.806, -13.84], [4.376, 3.126, -13.816], [0.328, 9.003, -13.793], [4.293, 10.649, -13.778], [5.732, 1.236, -12.423], [4.896, 4.918, -12.322], [5.789, 8.6, -12.318], [2.394, 2.031, -12.326], [2.469, 7.83, -12.268], [0.837, 10.648, -12.118], [7.163, 4.592, -12.01], [3.114, 10.309, -11.83], [2.023, 6.773, -10.063], [5.977, 7.299, -10.06], [4.18, 5.671, -10.081], [7.853, 5.787, -10.066], [5.983, 1.05, -9.965], [2.011, 1.445, -9.883], [0.111, 11.394, -9.911], [3.858, 11.362, -9.775], [2.002, 8.418, -8.099], [6.019, 2.81, -8.066], [6.017, 8.632, -7.956], [1.99, 3.016, -7.934], [4.079, 4.423, -8.033], [7.933, 4.466, -8.037], [0.08, 10.067, -7.971], [3.935, 10.029, -7.885], [8.004, 0.0, -6.003], [6.003, 7.021, -6.003], [8.004, 5.714, -6.003], [6.003, 1.308, -6.003], [4.002, 0.0, -6.003], [2.001, 7.021, -6.003], [4.002, 5.714, -6.003], [2.001, 1.308, -6.003], [8.004, 10.119, -4.002], [6.003, 8.57, -4.002], [8.004, 4.406, -4.002], [6.003, 2.857, -4.002], [4.002, 10.119, -4.002], [2.001, 8.57, -4.002], [4.002, 4.406, -4.002], [2.001, 2.857, -4.002], [8.004, 0.0, -2.001], [6.003, 7.021, -2.001], [8.004, 5.714, -2.001], [6.003, 1.308, -2.001], [4.002, 0.0, -2.001], [2.001, 7.021, -2.001], [4.002, 5.714, -2.001], [2.001, 1.308, -2.001], [8.004, 10.119, 0.0], [6.003, 8.57, 0.0], [8.004, 4.406, 0.0], [6.003, 2.857, 0.0], [4.002, 10.119, 0.0], [2.001, 8.57, 0.0], [4.002, 4.406, 0.0], [2.001, 2.857, 0.0], [8.004, 0.0, 2.001], [6.003, 7.021, 2.001], [8.004, 5.714, 2.001], [6.003, 1.308, 2.001], [4.002, 0.0, 2.001], [2.001, 7.021, 2.001], [4.002, 5.714, 2.001], [2.001, 1.308, 2.001], [8.004, 10.119, 4.002], [6.003, 8.57, 4.002], [8.004, 4.406, 4.002], [6.003, 2.857, 4.002], [4.002, 10.119, 4.002], [2.001, 8.57, 4.002], [4.002, 4.406, 4.002], [2.001, 2.857, 4.002], [8.004, 0.0, 6.003], [6.003, 7.021, 6.003], [8.004, 5.714, 6.003], [6.003, 1.308, 6.003], [4.002, 0.0, 6.003], [2.001, 7.021, 6.003], [4.002, 5.714, 6.003], [2.001, 1.308, 6.003], [7.994, 10.044, 7.902], [3.982, 10.089, 7.981], [7.954, 4.392, 8.004], [4.067, 4.435, 8.016], [2.027, 2.963, 7.946], [1.994, 8.559, 7.997], [5.975, 8.536, 8.042], [5.996, 2.782, 8.094], [0.105, 11.337, 9.831], [1.957, 1.379, 9.871], [7.99, 5.717, 9.957], [3.882, 11.385, 9.951], [3.992, 5.764, 10.009], [1.981, 6.992, 9.965], [6.009, 1.066, 10.051], [6.01, 7.125, 10.142], [3.715, 4.371, 11.899], [0.869, 10.288, 11.889], [3.15, 10.64, 12.162], [2.002, 2.366, 12.217], [7.886, 4.897, 12.241], [1.626, 7.824, 12.312], [6.222, 8.513, 12.391], [6.429, 1.247, 12.512], [5.739, 4.696, 12.861], [7.842, 3.147, 13.852], [7.708, 10.584, 13.85], [3.701, 8.971, 13.813], [7.669, 6.554, 13.893], [3.619, 0.74, 13.901], [3.405, 4.883, 14.188], [5.052, 6.747, 14.205], [5.002, 2.855, 14.287], [5.362, 10.6, 14.326], [1.976, 6.761, 14.904], [1.942, 10.554, 14.912], [2.02, 2.925, 15.016], [7.897, 1.077, 15.562], [7.856, 8.593, 15.555], [7.817, 4.844, 15.76], [4.695, 8.691, 16.412], [6.276, 2.91, 16.385], [6.246, 6.755, 16.41], [4.711, 0.973, 16.497], [4.65, 4.841, 16.5], [2.268, 8.642, 16.407], [6.394, 10.54, 16.505], [2.283, 1.011, 16.48], [2.187, 4.862, 16.604], [4.079, 10.532, 18.162], [4.105, 2.926, 18.166], [4.086, 6.771, 18.162], [8.058, 1.045, 18.121], [7.991, 4.83, 18.232], [8.07, 8.64, 18.104], [1.621, 10.55, 18.261], [1.633, 2.936, 18.274], [1.619, 6.747, 18.284], [6.471, 10.551, 19.023], [6.466, 2.922, 18.996], [6.458, 6.758, 18.986], [4.284, 1.017, 19.8], [4.281, 4.845, 19.789], [4.294, 8.648, 19.802], [1.098, 1.035, 20.505], [1.089, 4.838, 20.55], [1.109, 8.644, 20.504], [2.673, 10.554, 20.604], [2.685, 2.932, 20.606], [2.688, 6.737, 20.602], [6.661, 1.032, 20.614], [6.628, 4.844, 20.646], [6.678, 8.644, 20.602], [0.483, 10.553, 22.314], [0.492, 2.943, 22.318], [0.509, 6.755, 22.3], [4.468, 1.026, 22.318], [4.448, 4.84, 22.326], [4.481, 8.643, 22.305], [6.049, 10.551, 22.412], [6.045, 2.939, 22.406], [6.056, 6.738, 22.386], [2.867, 10.557, 23.12], [2.868, 2.935, 23.135], [2.873, 6.753, 23.133], [0.68, 1.027, 23.895], [0.692, 4.839, 23.918], [0.699, 8.659, 23.912], [5.516, 1.033, 24.672], [5.52, 4.851, 24.658], [5.537, 8.656, 24.647], [7.082, 10.561, 24.804], [7.086, 2.934, 24.787], [7.128, 6.738, 24.737], [3.07, 1.027, 24.773], [3.063, 4.844, 24.767], [3.083, 8.667, 24.744]]}, "structure_relaxed_in_r2scan": {"lattice_angstrom": [[8.004, 0.0, 0.0], [0.0, 11.427, 0.0], [3.145, 1.853, 42.817]], "species": ["Ir", "Ir", "Ir", "Ir", "Ir", "Ir", "Ge", "Ge", "Ge", "Ge", "Ge", "Ge", "Ge", "Ge", "Ge", "Ge", "Ge", "Ge", "Ir", "Ir", "Ir", "Ir", "Ir", "Ir", "In", "P", "In", "In", "In", "P", "P", "P", "P", "P", "Ga", "Ga", "P", "P", "Ga", "Ga", "In", "In", "In", "In", "P", "P", "P", "P", "Ga", "P", "Ga", "P", "Ga", "P", "Ga", "P", "P", "In", "P", "In", "P", "In", "P", "In", "Ga", "P", "Ga", "P", "Ga", "P", "Ga", "P", "P", "In", "P", "In", "P", "In", "P", "In", "Ga", "P", "Ga", "P", "Ga", "P", "Ga", "P", "P", "In", "P", "In", "P", "In", "P", "In", "Ga", "P", "Ga", "P", "Ga", "P", "Ga", "P", "P", "P", "P", "P", "In", "In", "In", "In", "Ga", "P", "Ga", "Ga", "Ga", "P", "P", "P", "P", "P", "P", "In", "P", "In", "In", "In", "Ir", "Ir", "Ir", "Ir", "Ir", "Ir", "Ir", "Ge", "Ge", "Ge", "Ge", "Ge", "Ge", "Ge", "Ge", "Ge", "Ge", "Ir", "Ir", "Ge", "Ge", "Ir", "Ir", "Ir", "Ir", "Ir", "Ir", "Ir", "Ir", "Ir", "Ir", "Ge", "Ge", "Ge", "Ge", "Ge", "Ge", "Ge", "Ge", "Ge", "Ge", "Ge", "Ge", "Ir", "Ir", "Ir", "Ir", "Ir", "Ir", "Ir", "Ir", "Ir", "Ir", "Ir", "Ir", "Ge", "Ge", "Ge", "Ge", "Ge", "Ge", "Ge", "Ge", "Ge", "Ge", "Ge", "Ge", "Ir", "Ir", "Ir", "Ir", "Ir", "Ir"], "cartesian_positions_angstrom": [[1.721, 4.932, -16.38], [1.718, 1.102, -16.378], [5.635, 10.592, -16.422], [5.714, 6.807, -16.419], [5.701, 2.963, -16.405], [1.72, 8.654, -16.35], [7.297, 1.052, -16.425], [7.306, 8.714, -16.417], [7.293, 4.892, -16.507], [4.171, 4.89, -15.681], [4.119, 1.108, -15.531], [4.138, 8.66, -15.536], [2.023, 10.6, -14.862], [1.95, 3.018, -14.902], [1.944, 6.788, -14.804], [6.691, 10.59, -14.263], [6.88, 2.937, -14.258], [6.885, 6.829, -14.24], [0.28, 4.884, -13.879], [4.397, 6.631, -13.868], [0.34, 0.89, -13.85], [4.346, 3.167, -13.814], [0.33, 8.881, -13.804], [4.295, 10.596, -13.774], [5.733, 1.222, -12.48], [4.834, 4.92, -12.304], [5.792, 8.551, -12.362], [2.369, 2.082, -12.324], [2.456, 7.809, -12.294], [0.84, 10.622, -12.192], [7.08, 4.652, -11.979], [3.099, 10.304, -11.828], [2.01, 6.788, -10.051], [5.965, 7.294, -10.063], [4.157, 5.674, -10.056], [7.844, 5.791, -10.012], [5.976, 1.054, -9.996], [2.004, 1.435, -9.896], [0.104, 11.376, -9.973], [3.856, 11.366, -9.794], [1.995, 8.437, -8.09], [6.011, 2.787, -8.083], [6.023, 8.633, -7.956], [1.994, 3.001, -7.94], [4.079, 4.414, -8.02], [7.929, 4.445, -8.018], [0.074, 10.082, -7.984], [3.941, 10.032, -7.89], [8.004, 0.0, -6.003], [6.003, 7.021, -6.003], [8.004, 5.714, -6.003], [6.003, 1.308, -6.003], [4.002, 0.0, -6.003], [2.001, 7.021, -6.003], [4.002, 5.714, -6.003], [2.001, 1.308, -6.003], [8.004, 10.119, -4.002], [6.003, 8.57, -4.002], [8.004, 4.406, -4.002], [6.003, 2.857, -4.002], [4.002, 10.119, -4.002], [2.001, 8.57, -4.002], [4.002, 4.406, -4.002], [2.001, 2.857, -4.002], [8.004, 0.0, -2.001], [6.003, 7.021, -2.001], [8.004, 5.714, -2.001], [6.003, 1.308, -2.001], [4.002, 0.0, -2.001], [2.001, 7.021, -2.001], [4.002, 5.714, -2.001], [2.001, 1.308, -2.001], [8.004, 10.119, 0.0], [6.003, 8.57, 0.0], [8.004, 4.406, 0.0], [6.003, 2.857, 0.0], [4.002, 10.119, 0.0], [2.001, 8.57, 0.0], [4.002, 4.406, 0.0], [2.001, 2.857, 0.0], [8.004, 0.0, 2.001], [6.003, 7.021, 2.001], [8.004, 5.714, 2.001], [6.003, 1.308, 2.001], [4.002, 0.0, 2.001], [2.001, 7.021, 2.001], [4.002, 5.714, 2.001], [2.001, 1.308, 2.001], [8.004, 10.119, 4.002], [6.003, 8.57, 4.002], [8.004, 4.406, 4.002], [6.003, 2.857, 4.002], [4.002, 10.119, 4.002], [2.001, 8.57, 4.002], [4.002, 4.406, 4.002], [2.001, 2.857, 4.002], [8.004, 0.0, 6.003], [6.003, 7.021, 6.003], [8.004, 5.714, 6.003], [6.003, 1.308, 6.003], [4.002, 0.0, 6.003], [2.001, 7.021, 6.003], [4.002, 5.714, 6.003], [2.001, 1.308, 6.003], [7.998, 10.046, 7.901], [3.992, 10.088, 7.983], [7.96, 4.389, 8.006], [4.072, 4.442, 8.016], [2.035, 2.966, 7.948], [2.002, 8.568, 7.993], [5.983, 8.532, 8.039], [6.0, 2.78, 8.108], [0.12, 11.357, 9.824], [1.985, 1.371, 9.87], [8.008, 5.719, 9.966], [3.905, 11.356, 9.987], [4.002, 5.788, 10.004], [1.982, 7.016, 9.97], [6.025, 1.066, 10.052], [6.028, 7.13, 10.149], [3.719, 4.374, 11.868], [0.899, 10.347, 11.879], [3.166, 10.628, 12.229], [2.028, 2.366, 12.203], [7.964, 4.872, 12.263], [1.603, 7.84, 12.322], [6.225, 8.508, 12.398], [6.354, 1.23, 12.542], [5.757, 4.713, 12.768], [7.842, 3.126, 13.848], [7.707, 10.552, 13.821], [3.688, 8.84, 13.839], [7.695, 6.57, 13.895], [3.669, 0.856, 13.905], [3.427, 4.957, 14.14], [5.123, 6.728, 14.203], [5.056, 2.954, 14.271], [5.323, 10.558, 14.313], [1.991, 6.814, 14.934], [1.972, 10.556, 14.871], [2.047, 2.857, 14.971], [7.896, 1.056, 15.559], [7.863, 8.607, 15.578], [7.793, 4.841, 15.761], [4.689, 8.682, 16.432], [6.273, 2.905, 16.381], [6.252, 6.765, 16.416], [4.712, 0.975, 16.468], [4.665, 4.848, 16.544], [2.273, 8.681, 16.424], [6.375, 10.538, 16.485], [2.285, 0.976, 16.463], [2.188, 4.837, 16.494], [4.088, 10.544, 18.153], [4.113, 2.918, 18.162], [4.078, 6.758, 18.164], [8.073, 1.042, 18.113], [8.038, 4.821, 18.215], [8.081, 8.641, 18.116], [1.622, 10.548, 18.253], [1.642, 2.936, 18.226], [1.616, 6.73, 18.239], [6.482, 10.556, 18.998], [6.49, 2.906, 18.976], [6.48, 6.761, 18.977], [4.256, 1.01, 19.782], [4.238, 4.84, 19.76], [4.26, 8.656, 19.78], [1.081, 1.032, 20.482], [1.072, 4.835, 20.563], [1.08, 8.643, 20.495], [2.653, 10.549, 20.588], [2.662, 2.928, 20.573], [2.652, 6.74, 20.581], [6.645, 1.029, 20.591], [6.613, 4.837, 20.586], [6.646, 8.658, 20.58], [0.472, 10.559, 22.275], [0.482, 2.928, 22.283], [0.478, 6.763, 22.282], [4.468, 1.018, 22.28], [4.45, 4.824, 22.275], [4.456, 8.646, 22.271], [6.035, 10.539, 22.391], [6.038, 2.934, 22.37], [6.027, 6.74, 22.328], [2.857, 10.569, 23.09], [2.868, 2.919, 23.082], [2.867, 6.74, 23.092], [0.636, 1.024, 23.872], [0.634, 4.836, 23.869], [0.649, 8.664, 23.874], [5.505, 1.028, 24.627], [5.486, 4.831, 24.625], [5.5, 8.645, 24.626], [7.052, 10.548, 24.762], [7.058, 2.933, 24.75], [7.043, 6.727, 24.69], [3.043, 1.035, 24.721], [3.033, 4.828, 24.698], [3.051, 8.661, 24.688]]}}, {"contact_face": "(010)", "contact_strains_percent": [2.6, -4.5], "area_angstrom2": 68.6, "formula": "Ga24Ge36In21Ir36P45", "electron_barrier_eV": 0.73, "hole_barrier_eV": 1.01, "interface_energy_J_per_m2": 0.77, "k_mesh": [6, 2, 1], "largest_force_eV_per_angstrom": 0.08, "relaxation_settled": true, "thickest_mixed_layer_angstrom": 0.0, "contact_atoms": 72, "contact_atoms_over_3.6_angstrom_from_the_semiconductors": 48, "structure_from_the_learned_potential": {"lattice_angstrom": [[0.0, 5.714, 0.0], [-12.006, 0.0, 0.0], [1.663, 2.801, 46.617]], "species": ["Ge", "Ir", "Ir", "Ge", "Ge", "Ge", "Ir", "Ir", "Ge", "Ge", "Ir", "Ge", "Ir", "Ir", "Ge", "Ir", "P", "Ga", "P", "Ga", "P", "Ga", "In", "P", "In", "P", "In", "P", "P", "Ga", "P", "P", "Ga", "Ga", "In", "In", "In", "P", "P", "P", "Ga", "P", "Ga", "P", "Ga", "P", "P", "In", "P", "In", "P", "In", "Ga", "P", "Ga", "P", "Ga", "P", "P", "In", "P", "In", "P", "In", "Ga", "P", "Ga", "P", "Ga", "P", "P", "In", "P", "In", "P", "In", "Ga", "P", "Ga", "P", "Ga", "P", "P", "P", "P", "In", "In", "In", "Ga", "Ga", "P", "P", "Ga", "P", "P", "P", "In", "In", "P", "In", "Ga", "P", "Ga", "P", "Ga", "P", "Ir", "Ir", "Ge", "Ir", "Ge", "Ir", "Ge", "Ge", "Ir", "Ir", "Ge", "Ge", "Ir", "Ir", "Ge", "Ge", "Ir", "Ir", "Ir", "Ir", "Ge", "Ge", "Ge", "Ge", "Ge", "Ge", "Ge", "Ge", "Ir", "Ir", "Ir", "Ir", "Ir", "Ir", "Ir", "Ir", "Ge", "Ge", "Ge", "Ge", "Ge", "Ge", "Ge", "Ge", "Ir", "Ir", "Ir", "Ir", "Ir", "Ir", "Ir", "Ir", "Ge", "Ge", "Ge", "Ge"], "cartesian_positions_angstrom": [[-10.833, 2.336, -17.993], [-9.164, 0.564, -17.894], [-8.572, 3.447, -17.875], [-4.868, 2.274, -17.822], [-6.853, 5.252, -17.821], [-0.784, 5.168, -17.792], [-3.139, 0.59, -17.752], [-2.533, 3.458, -17.754], [-3.953, 4.591, -16.096], [-1.742, 1.816, -16.056], [-6.138, 3.325, -15.992], [-8.138, 1.804, -16.0], [-11.759, 3.387, -15.962], [-11.54, 0.57, -15.927], [-9.587, 4.702, -15.917], [-5.864, 0.447, -15.686], [-10.274, 2.068, -14.715], [-7.585, 4.881, -14.426], [-5.18, 2.13, -14.293], [-0.652, 4.972, -14.184], [-2.98, 1.918, -14.022], [-3.312, 5.327, -13.823], [-10.023, 2.806, -12.232], [-7.979, 4.348, -12.108], [-5.933, 2.885, -11.953], [-0.021, 4.359, -11.96], [-2.058, 2.881, -11.819], [-3.995, 4.493, -11.761], [-9.99, 1.299, -10.146], [-8.007, 5.681, -10.084], [-6.022, 1.304, -9.994], [-1.966, 1.276, -9.916], [-11.979, 5.688, -9.993], [-4.0, 5.786, -9.843], [-9.984, 2.806, -8.064], [-6.043, 2.869, -7.992], [-1.97, 2.891, -7.966], [-8.026, 4.423, -8.04], [-11.959, 4.402, -7.996], [-4.012, 4.385, -7.951], [-8.004, 0.0, -6.003], [-10.005, 1.308, -6.003], [-4.002, 0.0, -6.003], [-6.003, 1.308, -6.003], [0.0, 0.0, -6.003], [-2.001, 1.308, -6.003], [-8.004, 4.406, -4.002], [-10.005, 2.857, -4.002], [-4.002, 4.406, -4.002], [-6.003, 2.857, -4.002], [0.0, 4.406, -4.002], [-2.001, 2.857, -4.002], [-8.004, 0.0, -2.001], [-10.005, 1.308, -2.001], [-4.002, 0.0, -2.001], [-6.003, 1.308, -2.001], [0.0, 0.0, -2.001], [-2.001, 1.308, -2.001], [-8.004, 4.406, 0.0], [-10.005, 2.857, 0.0], [-4.002, 4.406, 0.0], [-6.003, 2.857, 0.0], [0.0, 4.406, 0.0], [-2.001, 2.857, 0.0], [-8.004, 0.0, 2.001], [-10.005, 1.308, 2.001], [-4.002, 0.0, 2.001], [-6.003, 1.308, 2.001], [0.0, 0.0, 2.001], [-2.001, 1.308, 2.001], [-8.004, 4.406, 4.002], [-10.005, 2.857, 4.002], [-4.002, 4.406, 4.002], [-6.003, 2.857, 4.002], [0.0, 4.406, 4.002], [-2.001, 2.857, 4.002], [-8.004, 0.0, 6.003], [-10.005, 1.308, 6.003], [-4.002, 0.0, 6.003], [-6.003, 1.308, 6.003], [0.0, 0.0, 6.003], [-2.001, 1.308, 6.003], [-11.996, 4.378, 7.95], [-4.045, 4.393, 7.993], [-7.98, 4.407, 8.031], [-2.029, 2.883, 7.968], [-9.967, 2.861, 7.992], [-6.025, 2.8, 8.061], [-12.007, 5.781, 9.837], [-4.026, 5.711, 9.963], [-2.026, 1.29, 9.941], [-9.98, 1.282, 9.99], [-8.011, 5.644, 10.076], [-6.029, 1.276, 10.139], [-11.98, 4.47, 11.746], [-3.999, 4.307, 11.892], [-1.926, 2.882, 11.87], [-10.07, 2.834, 11.959], [-8.035, 4.319, 12.113], [-6.028, 2.744, 12.238], [-0.216, 5.378, 13.864], [-1.086, 1.832, 14.027], [-3.767, 4.884, 14.111], [-10.888, 2.116, 14.293], [-8.462, 4.825, 14.44], [-5.794, 2.043, 14.727], [-10.2, 0.4, 15.645], [-4.54, 0.531, 15.925], [-6.494, 4.637, 15.965], [-4.277, 3.343, 15.975], [-7.929, 1.759, 16.014], [-9.933, 3.279, 16.018], [-2.318, 1.724, 16.065], [-0.137, 4.518, 16.118], [-1.568, 3.386, 17.759], [-0.928, 0.521, 17.766], [-3.294, 5.113, 17.8], [-9.239, 5.204, 17.811], [-6.914, 0.518, 17.909], [-7.526, 3.395, 17.899], [-11.22, 2.219, 17.831], [-5.254, 2.293, 17.992], [-3.893, 3.379, 19.698], [-9.971, 3.372, 19.604], [-4.463, 0.506, 19.677], [-10.533, 0.496, 19.655], [-2.186, 1.588, 19.655], [-8.263, 1.584, 19.699], [-0.26, 4.436, 19.626], [-6.192, 4.451, 19.706], [-3.194, 5.171, 21.51], [-9.23, 5.15, 21.473], [-5.205, 2.318, 21.509], [-11.197, 2.341, 21.477], [-0.913, 0.54, 21.484], [-6.931, 0.533, 21.474], [-1.482, 3.391, 21.499], [-7.51, 3.382, 21.478], [-3.936, 3.373, 23.334], [-9.924, 3.368, 23.32], [-4.5, 0.508, 23.302], [-10.49, 0.515, 23.288], [-2.204, 1.597, 23.308], [-8.191, 1.587, 23.315], [-0.216, 4.457, 23.317], [-6.236, 4.442, 23.309], [-3.231, 5.198, 25.148], [-9.22, 5.174, 25.113], [-5.196, 2.294, 25.149], [-11.232, 2.312, 25.111], [-0.939, 0.535, 25.135], [-6.916, 0.526, 25.147], [-1.504, 3.398, 25.139], [-7.492, 3.39, 25.154], [-3.895, 3.362, 26.963], [-9.963, 3.362, 26.942], [-4.462, 0.514, 27.025], [-10.531, 0.519, 26.926], [-2.168, 1.591, 26.994], [-8.23, 1.595, 26.922], [-0.236, 4.441, 26.97], [-6.171, 4.445, 26.932]]}, "structure_relaxed_in_r2scan": {"lattice_angstrom": [[0.0, 5.714, 0.0], [-12.006, 0.0, 0.0], [1.722, 2.803, 46.549]], "species": ["Ge", "Ir", "Ir", "Ge", "Ge", "Ge", "Ir", "Ir", "Ge", "Ge", "Ir", "Ge", "Ir", "Ir", "Ge", "Ir", "P", "Ga", "P", "Ga", "P", "Ga", "In", "P", "In", "P", "In", "P", "P", "Ga", "P", "P", "Ga", "Ga", "In", "In", "In", "P", "P", "P", "Ga", "P", "Ga", "P", "Ga", "P", "P", "In", "P", "In", "P", "In", "Ga", "P", "Ga", "P", "Ga", "P", "P", "In", "P", "In", "P", "In", "Ga", "P", "Ga", "P", "Ga", "P", "P", "In", "P", "In", "P", "In", "Ga", "P", "Ga", "P", "Ga", "P", "P", "P", "P", "In", "In", "In", "Ga", "Ga", "P", "P", "Ga", "P", "P", "P", "In", "In", "P", "In", "Ga", "P", "Ga", "P", "Ga", "P", "Ir", "Ir", "Ge", "Ir", "Ge", "Ir", "Ge", "Ge", "Ir", "Ir", "Ge", "Ge", "Ir", "Ir", "Ge", "Ge", "Ir", "Ir", "Ir", "Ir", "Ge", "Ge", "Ge", "Ge", "Ge", "Ge", "Ge", "Ge", "Ir", "Ir", "Ir", "Ir", "Ir", "Ir", "Ir", "Ir", "Ge", "Ge", "Ge", "Ge", "Ge", "Ge", "Ge", "Ge", "Ir", "Ir", "Ir", "Ir", "Ir", "Ir", "Ir", "Ir", "Ge", "Ge", "Ge", "Ge"], "cartesian_positions_angstrom": [[-10.898, 2.293, -17.987], [-9.196, 0.541, -17.884], [-8.671, 3.428, -17.805], [-4.919, 2.277, -17.817], [-6.919, 5.218, -17.807], [-0.855, 5.172, -17.748], [-3.189, 0.587, -17.742], [-2.588, 3.442, -17.748], [-3.963, 4.608, -16.064], [-1.747, 1.834, -16.057], [-6.155, 3.382, -15.991], [-8.141, 1.771, -15.978], [-11.667, 3.379, -15.924], [-11.577, 0.558, -15.929], [-9.588, 4.748, -15.855], [-5.889, 0.483, -15.682], [-10.228, 1.99, -14.688], [-7.605, 4.95, -14.4], [-5.189, 2.154, -14.304], [-0.665, 4.972, -14.178], [-2.993, 1.972, -14.036], [-3.185, 5.329, -13.823], [-10.004, 2.779, -12.23], [-7.981, 4.359, -12.098], [-5.938, 2.887, -11.962], [-0.001, 4.33, -11.967], [-2.069, 2.895, -11.806], [-4.006, 4.508, -11.779], [-9.98, 1.289, -10.138], [-7.988, 5.682, -10.075], [-6.008, 1.31, -10.0], [-1.959, 1.261, -9.928], [-11.963, 5.674, -10.007], [-3.996, 5.774, -9.851], [-9.983, 2.805, -8.07], [-6.037, 2.868, -8.001], [-1.965, 2.88, -7.983], [-8.022, 4.42, -8.032], [-11.96, 4.399, -7.996], [-4.005, 4.381, -7.947], [-8.004, 0.0, -6.003], [-10.005, 1.308, -6.003], [-4.002, 0.0, -6.003], [-6.003, 1.308, -6.003], [0.0, 0.0, -6.003], [-2.001, 1.308, -6.003], [-8.004, 4.406, -4.002], [-10.005, 2.857, -4.002], [-4.002, 4.406, -4.002], [-6.003, 2.857, -4.002], [0.0, 4.406, -4.002], [-2.001, 2.857, -4.002], [-8.004, 0.0, -2.001], [-10.005, 1.308, -2.001], [-4.002, 0.0, -2.001], [-6.003, 1.308, -2.001], [0.0, 0.0, -2.001], [-2.001, 1.308, -2.001], [-8.004, 4.406, 0.0], [-10.005, 2.857, 0.0], [-4.002, 4.406, 0.0], [-6.003, 2.857, 0.0], [0.0, 4.406, 0.0], [-2.001, 2.857, 0.0], [-8.004, 0.0, 2.001], [-10.005, 1.308, 2.001], [-4.002, 0.0, 2.001], [-6.003, 1.308, 2.001], [0.0, 0.0, 2.001], [-2.001, 1.308, 2.001], [-8.004, 4.406, 4.002], [-10.005, 2.857, 4.002], [-4.002, 4.406, 4.002], [-6.003, 2.857, 4.002], [0.0, 4.406, 4.002], [-2.001, 2.857, 4.002], [-8.004, 0.0, 6.003], [-10.005, 1.308, 6.003], [-4.002, 0.0, 6.003], [-6.003, 1.308, 6.003], [0.0, 0.0, 6.003], [-2.001, 1.308, 6.003], [-12.011, 4.377, 7.949], [-4.059, 4.394, 7.997], [-7.995, 4.417, 8.037], [-2.046, 2.876, 7.986], [-9.98, 2.862, 8.008], [-6.036, 2.799, 8.077], [-12.028, 5.765, 9.858], [-4.065, 5.669, 10.009], [-2.06, 1.253, 9.931], [-10.017, 1.301, 10.008], [-8.038, 5.67, 10.087], [-6.047, 1.284, 10.15], [-12.028, 4.487, 11.783], [-4.024, 4.324, 11.975], [-1.964, 2.881, 11.812], [-10.096, 2.867, 11.98], [-8.055, 4.347, 12.116], [-6.032, 2.767, 12.25], [-0.812, 5.311, 13.834], [-1.066, 1.942, 14.042], [-3.396, 4.955, 14.197], [-10.877, 2.111, 14.31], [-8.443, 4.905, 14.431], [-5.836, 1.975, 14.709], [-10.192, 0.425, 15.677], [-4.504, 0.525, 15.947], [-6.474, 4.679, 15.905], [-4.356, 3.336, 15.947], [-7.938, 1.735, 15.996], [-9.935, 3.332, 16.011], [-2.313, 1.774, 16.069], [-0.111, 4.568, 16.097], [-1.506, 3.401, 17.757], [-0.899, 0.544, 17.764], [-3.237, 5.127, 17.77], [-9.185, 5.176, 17.832], [-6.904, 0.503, 17.902], [-7.445, 3.383, 17.849], [-11.174, 2.235, 17.839], [-5.209, 2.261, 17.988], [-3.869, 3.401, 19.664], [-9.916, 3.4, 19.586], [-4.419, 0.518, 19.632], [-10.458, 0.533, 19.64], [-2.17, 1.599, 19.625], [-8.206, 1.617, 19.686], [-0.196, 4.468, 19.613], [-6.162, 4.453, 19.683], [-3.19, 5.167, 21.494], [-9.209, 5.151, 21.468], [-5.169, 2.3, 21.466], [-11.176, 2.323, 21.432], [-0.904, 0.541, 21.429], [-6.901, 0.521, 21.446], [-1.433, 3.402, 21.46], [-7.461, 3.384, 21.465], [-3.931, 3.375, 23.286], [-9.941, 3.374, 23.266], [-4.451, 0.514, 23.311], [-10.468, 0.523, 23.283], [-2.162, 1.617, 23.262], [-8.177, 1.607, 23.261], [-0.224, 4.48, 23.308], [-6.218, 4.455, 23.308], [-3.219, 5.178, 25.143], [-9.217, 5.152, 25.094], [-5.18, 2.289, 25.107], [-11.206, 2.303, 25.075], [-0.957, 0.538, 25.119], [-6.929, 0.524, 25.094], [-1.488, 3.39, 25.128], [-7.484, 3.375, 25.132], [-3.929, 3.386, 26.935], [-9.966, 3.357, 26.932], [-4.475, 0.536, 27.0], [-10.517, 0.528, 26.894], [-2.186, 1.614, 26.958], [-8.22, 1.579, 26.892], [-0.212, 4.438, 26.934], [-6.184, 4.475, 26.887]]}}], "notes_on_the_results": {"notes": ["the search could add or remove atoms at the chemical potentials given, as if from a reservoir, and the interface energy includes what that gained; had the two crystals been their only source, with pure elements left over or the alloy's proportions shifted, the same cells would give 0.87 J/m², or less if those elements reacted in turn"]}, "run_times": ["structure search with the learned potential PET-MAD, 5 runs (162 to 259 atoms): 861 to 1,435 s each on 16 vCPUs (AMD EPYC).", "r²SCAN relaxation in our DFT code, 2 runs (251 to 259 atoms): 700 to 1,250 s each on 60 vCPUs (AMD EPYC, Intel Xeon).", "r²SCAN single point in our DFT code (251 atoms): 1,183 s on 60 vCPUs (Intel Xeon).", "r²SCAN single point in our DFT code, 2 runs (201 to 259 atoms): 111 to 364 s each on 60 vCPUs (AMD EPYC, Intel Xeon).", "r²SCAN relaxation in our DFT code, 2 runs (162 to 201 atoms): 420 to 1,088 s each on 16 vCPUs (AMD EPYC).", "r²SCAN single point in our DFT code (162 atoms): 262 s on 16 vCPUs (AMD EPYC)."]}